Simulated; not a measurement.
{"formula": "KNaAgSb", "space_group": "P2_1/m", "property": "band gap", "method": {"name": "HSE06, without phonons or spin–orbit coupling, but for the values that name the coupling", "program": "dft", "known_error": "In our tests on 80 compounds of Cu or Ag, HSE06 missed the measured gap by 0.35 eV on average, and was usually too narrow."}, "notes": ["The change that spin–orbit coupling makes to the gap is from HSE06 made self-consistent with it.", "Coordinates of k are in the reciprocal axes of the conventional cell."], "values": {"band_gap_eV": 1.37, "gap_type": "indirect", "valence_top_at": "zone-boundary point k = (0, 0, 0.5)", "conduction_bottom_at": "Γ", "least_direct_gap_eV": 1.68, "least_direct_gap_at": "Γ", "band_gap_with_spin_orbit_eV": 1.27, "least_direct_gap_with_spin_orbit_eV": 1.52}, "structure": {"cell": {"a": 5.949, "b": 5.846, "c": 6.93, "beta": 102.46}, "sites": [["K", "2e", 0.4386, 0.25, 0.82], ["Na", "2e", 0.814, 0.25, 0.4987], ["Ag", "2a", 0, 0, 0], ["Sb", "2e", 0.2503, 0.25, 0.2969]], "relaxed_in": "r²SCAN+rVV10", "starting_structure": "a calculated one from the Open Quantum Materials Database"}, "ground_state": {"method": "r²SCAN+rVV10", "program": "dft", "energy_above_hull_meV_per_atom": 5, "band_gap_eV": 1.12, "band_gap_with_spin_orbit_eV": 1.04, "magnetic_order": "none"}, "run_times": {"this_property": ["HSE06 single point with band energies (8 atoms, 80 k-points, bands at 7 k-points): 19 s on 16 vCPUs (AMD EPYC).", "HSE06 single point (8 atoms, 18 k-points): 5 s on 16 vCPUs (AMD EPYC).", "HSE06+SOC single point (8 atoms, 18 k-points): 25 s on 16 vCPUs (AMD EPYC).", "Together these used 13 vCPU-minutes."]}}